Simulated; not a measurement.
{"formula": "BiNi2BP2O10", "space_group": "P2_1/m", "property": "infrared spectrum", "method": {"name": "r²SCAN+U (U = 2.4 eV on Ni), from the harmonic vibrations at Γ and the Born charges, with those charges from Berry phases, and with the electronic permittivity in HSE06", "program": "dft", "known_error": "In our tests of r²SCAN on 200 measured infrared and Raman lines of 41 crystals, half of the frequencies were within 1.6% and nine in ten within 7%, soft ones worst, but no intensity was compared with a measurement; none of those tests was on a magnet."}, "notes": ["By symmetry, the optical modes are 26Ag + 22Bg, seen in Raman spectra alone; and 21Au + 24Bu, seen in infrared spectra alone.", "Only a few kinds of bond are examined in naming a mode's motion, so it may also stretch others.", "The lines are at their harmonic, transverse frequencies. Stability away from Γ wasn't calculated. Intensities are areas, averaged over directions and for a mole of the formula as it's written. A relative one has the largest as 100, and is null where symmetry forbids the line. Brackets give the direction of the field that is absorbed. Only the main shares of the kinetic energy are given.", "The values leave out spin–orbit coupling.", "The remaining notes are on the crystal's structure and ground state.", "In our tests on oxides of divalent Mn or Ni, the gap in r²SCAN with a U was mostly too narrow, by up to 1.8 eV.", "r²SCAN+U can choose the wrong magnetic order, or give one to a crystal that really has none."], "caution": "Some of these results are doubtful; see the notes after them.", "values": {"infrared_active_lines": 45, "strongest_line_cm-1": 1014, "its_intensity_km_per_mol": 2204, "total_intensity_km_per_mol": 13471, "highest_polar_longitudinal_frequency_cm-1": 1192, "lines": [{"frequency_cm-1": 72, "symmetry": "Au (∥ b)", "relative_intensity": 5, "raman_active": false, "kinetic_energy": "Bi 43%, O 25%, Ni 24%"}, {"frequency_cm-1": 79, "symmetry": "Ag", "relative_intensity": null, "raman_active": true, "kinetic_energy": "Bi 91%"}, {"frequency_cm-1": 90, "symmetry": "Bg", "relative_intensity": null, "raman_active": true, "kinetic_energy": "Bi 72%, O 18%"}, {"frequency_cm-1": 91, "symmetry": "Ag", "relative_intensity": null, "raman_active": true, "kinetic_energy": "Bi 74%"}, {"frequency_cm-1": 101, "symmetry": "Au (∥ b)", "relative_intensity": 0, "raman_active": false, "kinetic_energy": "Ni 42%, O 39%, P 17%"}, {"frequency_cm-1": 110, "symmetry": "Bg", "relative_intensity": null, "raman_active": true, "kinetic_energy": "O 76%", "motion": "bends BP₂O₁₀ groups"}, {"frequency_cm-1": 117, "symmetry": "Bu (⊥ b)", "relative_intensity": 5, "raman_active": false, "kinetic_energy": "Bi 57%, O 20%, Ni 16%"}, {"frequency_cm-1": 131, "symmetry": "Au (∥ b)", "relative_intensity": 3, "raman_active": false, "kinetic_energy": "Ni 42%, O 30%, Bi 15%"}, {"frequency_cm-1": 136, "symmetry": "Bu (⊥ b)", "relative_intensity": 4, "raman_active": false, "kinetic_energy": "Bi 37%, Ni 28%, O 24%"}, {"frequency_cm-1": 143, "symmetry": "Au (∥ b)", "relative_intensity": 1, "raman_active": false, "kinetic_energy": "O 83%", "motion": "bends BP₂O₁₀ groups"}, {"frequency_cm-1": 149, "symmetry": "Bg", "relative_intensity": null, "raman_active": true, "kinetic_energy": "Ni 77%"}, {"frequency_cm-1": 154, "symmetry": "Ag", "relative_intensity": null, "raman_active": true, "kinetic_energy": "Ni 79%"}, {"frequency_cm-1": 166, "symmetry": "Ag", "relative_intensity": null, "raman_active": true, "kinetic_energy": "O 77%"}, {"frequency_cm-1": 168, "symmetry": "Bu (⊥ b)", "relative_intensity": 0, "raman_active": false, "kinetic_energy": "Ni 51%, O 30%"}, {"frequency_cm-1": 170, "symmetry": "Bg", "relative_intensity": null, "raman_active": true, "kinetic_energy": "O 54%, Ni 34%"}, {"frequency_cm-1": 190, "symmetry": "Ag", "relative_intensity": null, "raman_active": true, "kinetic_energy": "Ni 58%, Bi 19%, O 16%"}, {"frequency_cm-1": 194, "symmetry": "Bg", "relative_intensity": null, "raman_active": true, "kinetic_energy": "Ni 53%, O 32%"}, {"frequency_cm-1": 197, "symmetry": "Bg", "relative_intensity": null, "raman_active": true, "kinetic_energy": "O 60%, P 27%"}, {"frequency_cm-1": 208, "symmetry": "Bg", "relative_intensity": null, "raman_active": true, "kinetic_energy": "Ni 50%, O 40%"}, {"frequency_cm-1": 211, "symmetry": "Au (∥ b)", "relative_intensity": 0, "raman_active": false, "kinetic_energy": "O 48%, Ni 44%"}, {"frequency_cm-1": 212, "symmetry": "Bu (⊥ b)", "relative_intensity": 21, "raman_active": false, "kinetic_energy": "O 44%, Ni 40%"}, {"frequency_cm-1": 214, "symmetry": "Ag", "relative_intensity": null, "raman_active": true, "kinetic_energy": "O 59%, Ni 28%"}, {"frequency_cm-1": 217, "symmetry": "Bu (⊥ b)", "relative_intensity": 4, "raman_active": false, "kinetic_energy": "O 75%, Ni 21%", "motion": "bends BP₂O₁₀ groups"}, {"frequency_cm-1": 223, "symmetry": "Au (∥ b)", "relative_intensity": 13, "raman_active": false, "kinetic_energy": "Ni 52%, O 36%"}, {"frequency_cm-1": 232, "symmetry": "Ag", "relative_intensity": null, "raman_active": true, "kinetic_energy": "Ni 56%, O 29%"}, {"frequency_cm-1": 240, "symmetry": "Au (∥ b)", "relative_intensity": 6, "raman_active": false, "kinetic_energy": "O 81%"}, {"frequency_cm-1": 244, "symmetry": "Bg", "relative_intensity": null, "raman_active": true, "kinetic_energy": "O 58%, Ni 30%"}, {"frequency_cm-1": 258, "symmetry": "Ag", "relative_intensity": null, "raman_active": true, "kinetic_energy": "O 79%", "motion": "bends BP₂O₁₀ groups"}, {"frequency_cm-1": 261, "symmetry": "Bu (⊥ b)", "relative_intensity": 3, "raman_active": false, "kinetic_energy": "O 72%, Ni 19%", "motion": "bends BP₂O₁₀ groups"}, {"frequency_cm-1": 264, "symmetry": "Ag", "relative_intensity": null, "raman_active": true, "kinetic_energy": "O 70%, P 15%"}, {"frequency_cm-1": 272, "symmetry": "Au (∥ b)", "relative_intensity": 0, "raman_active": false, "kinetic_energy": "O 55%, Ni 34%", "motion": "stretches Ni–O"}, {"frequency_cm-1": 291, "symmetry": "Bu (⊥ b)", "relative_intensity": 17, "raman_active": false, "kinetic_energy": "O 53%, Ni 35%", "motion": "stretches Ni–O"}, {"frequency_cm-1": 298, "symmetry": "Bu (⊥ b)", "relative_intensity": 4, "raman_active": false, "kinetic_energy": "O 58%, Ni 32%", "motion": "bends BP₂O₁₀ groups"}, {"frequency_cm-1": 302, "symmetry": "Bg", "relative_intensity": null, "raman_active": true, "kinetic_energy": "O 84%", "motion": "bends BP₂O₁₀ groups"}, {"frequency_cm-1": 318, "symmetry": "Ag", "relative_intensity": null, "raman_active": true, "kinetic_energy": "O 84%", "motion": "bends BP₂O₁₀ groups"}, {"frequency_cm-1": 321, "symmetry": "Au (∥ b)", "relative_intensity": 0, "raman_active": false, "kinetic_energy": "O 90%", "motion": "bends BP₂O₁₀ groups"}, {"frequency_cm-1": 332, "symmetry": "Bg", "relative_intensity": null, "raman_active": true, "kinetic_energy": "O 75%", "motion": "bends BP₂O₁₀ groups"}, {"frequency_cm-1": 333, "symmetry": "Bu (⊥ b)", "relative_intensity": 6, "raman_active": false, "kinetic_energy": "O 85%", "motion": "bends BP₂O₁₀ groups"}, {"frequency_cm-1": 336, "symmetry": "Ag", "relative_intensity": null, "raman_active": true, "kinetic_energy": "O 74%, P 17%", "motion": "bends BP₂O₁₀ groups"}, {"frequency_cm-1": 346, "symmetry": "Ag", "relative_intensity": null, "raman_active": true, "kinetic_energy": "O 76%", "motion": "stretches Ni–O"}, {"frequency_cm-1": 351, "symmetry": "Au (∥ b)", "relative_intensity": 0, "raman_active": false, "kinetic_energy": "O 97%", "motion": "bends BP₂O₁₀ groups"}, {"frequency_cm-1": 360, "symmetry": "Bu (⊥ b)", "relative_intensity": 0, "raman_active": false, "kinetic_energy": "O 73%, P 21%", "motion": "bends BP₂O₁₀ groups"}, {"frequency_cm-1": 368, "symmetry": "Bg", "relative_intensity": null, "raman_active": true, "kinetic_energy": "O 91%", "motion": "bends BP₂O₁₀ groups"}, {"frequency_cm-1": 396, "symmetry": "Bg", "relative_intensity": null, "raman_active": true, "kinetic_energy": "O 95%", "motion": "bends BP₂O₁₀ groups"}, {"frequency_cm-1": 412, "symmetry": "Au (∥ b)", "relative_intensity": 0, "raman_active": false, "kinetic_energy": "O 92%", "motion": "bends BP₂O₁₀ groups"}, {"frequency_cm-1": 412, "symmetry": "Ag", "relative_intensity": null, "raman_active": true, "kinetic_energy": "O 89%", "motion": "bends BP₂O₁₀ groups"}, {"frequency_cm-1": 425, "symmetry": "Bu (⊥ b)", "relative_intensity": 3, "raman_active": false, "kinetic_energy": "O 93%", "motion": "bends BP₂O₁₀ groups"}, {"frequency_cm-1": 430, "symmetry": "Ag", "relative_intensity": null, "raman_active": true, "kinetic_energy": "O 95%", "motion": "bends BP₂O₁₀ groups"}, {"frequency_cm-1": 443, "symmetry": "Bu (⊥ b)", "relative_intensity": 7, "raman_active": false, "kinetic_energy": "O 88%", "motion": "bends BP₂O₁₀ groups"}, {"frequency_cm-1": 445, "symmetry": "Bg", "relative_intensity": null, "raman_active": true, "kinetic_energy": "O 93%", "motion": "bends BP₂O₁₀ groups"}, {"frequency_cm-1": 457, "symmetry": "Au (∥ b)", "relative_intensity": 1, "raman_active": false, "kinetic_energy": "O 89%", "motion": "bends BP₂O₁₀ groups"}, {"frequency_cm-1": 511, "symmetry": "Au (∥ b)", "relative_intensity": 1, "raman_active": false, "kinetic_energy": "O 67%, P 31%", "motion": "bends BP₂O₁₀ groups"}, {"frequency_cm-1": 529, "symmetry": "Bg", "relative_intensity": null, "raman_active": true, "kinetic_energy": "O 82%, P 16%", "motion": "bends BP₂O₁₀ groups"}, {"frequency_cm-1": 531, "symmetry": "Bu (⊥ b)", "relative_intensity": 5, "raman_active": false, "kinetic_energy": "O 78%, P 20%", "motion": "bends BP₂O₁₀ groups"}, {"frequency_cm-1": 536, "symmetry": "Ag", "relative_intensity": null, "raman_active": true, "kinetic_energy": "O 78%, P 16%", "motion": "bends BP₂O₁₀ groups"}, {"frequency_cm-1": 536, "symmetry": "Bg", "relative_intensity": null, "raman_active": true, "kinetic_energy": "O 71%, P 23%", "motion": "bends BP₂O₁₀ groups"}, {"frequency_cm-1": 541, "symmetry": "Au (∥ b)", "relative_intensity": 4, "raman_active": false, "kinetic_energy": "O 79%, P 15%", "motion": "bends BP₂O₁₀ groups"}, {"frequency_cm-1": 558, "symmetry": "Ag", "relative_intensity": null, "raman_active": true, "kinetic_energy": "O 85%", "motion": "bends BP₂O₁₀ groups"}, {"frequency_cm-1": 559, "symmetry": "Bu (⊥ b)", "relative_intensity": 6, "raman_active": false, "kinetic_energy": "O 88%", "motion": "bends BP₂O₁₀ groups"}, {"frequency_cm-1": 561, "symmetry": "Bu (⊥ b)", "relative_intensity": 1, "raman_active": false, "kinetic_energy": "O 88%", "motion": "bends BP₂O₁₀ groups"}, {"frequency_cm-1": 574, "symmetry": "Ag", "relative_intensity": null, "raman_active": true, "kinetic_energy": "O 88%", "motion": "bends BP₂O₁₀ groups"}, {"frequency_cm-1": 576, "symmetry": "Au (∥ b)", "relative_intensity": 25, "raman_active": false, "kinetic_energy": "O 73%, P 26%", "motion": "bends BP₂O₁₀ groups"}, {"frequency_cm-1": 597, "symmetry": "Bg", "relative_intensity": null, "raman_active": true, "kinetic_energy": "O 77%, P 22%", "motion": "bends BP₂O₁₀ groups"}, {"frequency_cm-1": 618, "symmetry": "Bu (⊥ b)", "relative_intensity": 31, "raman_active": false, "kinetic_energy": "O 72%, P 24%", "motion": "bends BP₂O₁₀ groups"}, {"frequency_cm-1": 619, "symmetry": "Au (∥ b)", "relative_intensity": 4, "raman_active": false, "kinetic_energy": "O 86%", "motion": "bends BP₂O₁₀ groups"}, {"frequency_cm-1": 629, "symmetry": "Ag", "relative_intensity": null, "raman_active": true, "kinetic_energy": "O 70%, P 26%", "motion": "bends BP₂O₁₀ groups"}, {"frequency_cm-1": 633, "symmetry": "Bg", "relative_intensity": null, "raman_active": true, "kinetic_energy": "O 81%, P 16%", "motion": "bends BP₂O₁₀ groups"}, {"frequency_cm-1": 636, "symmetry": "Ag", "relative_intensity": null, "raman_active": true, "kinetic_energy": "O 89%", "motion": "bends BP₂O₁₀ groups"}, {"frequency_cm-1": 638, "symmetry": "Bu (⊥ b)", "relative_intensity": 1, "raman_active": false, "kinetic_energy": "O 89%", "motion": "bends BP₂O₁₀ groups"}, {"frequency_cm-1": 760, "symmetry": "Bu (⊥ b)", "relative_intensity": 2, "raman_active": false, "kinetic_energy": "O 86%", "motion": "stretches Ni–O"}, {"frequency_cm-1": 760, "symmetry": "Ag", "relative_intensity": null, "raman_active": true, "kinetic_energy": "O 85%", "motion": "stretches Ni–O"}, {"frequency_cm-1": 861, "symmetry": "Au (∥ b)", "relative_intensity": 31, "raman_active": false, "kinetic_energy": "B 50%, O 49%"}, {"frequency_cm-1": 874, "symmetry": "Bg", "relative_intensity": null, "raman_active": true, "kinetic_energy": "O 54%, B 42%", "motion": "stretches P–O"}, {"frequency_cm-1": 900, "symmetry": "Ag", "relative_intensity": null, "raman_active": true, "kinetic_energy": "O 49%, B 49%", "motion": "stretches B–O"}, {"frequency_cm-1": 902, "symmetry": "Bu (⊥ b)", "relative_intensity": 79, "raman_active": false, "kinetic_energy": "O 51%, B 46%"}, {"frequency_cm-1": 922, "symmetry": "Ag", "relative_intensity": null, "raman_active": true, "kinetic_energy": "B 75%, O 25%", "motion": "stretches B–O antisymmetrically"}, {"frequency_cm-1": 922, "symmetry": "Bu (⊥ b)", "relative_intensity": 23, "raman_active": false, "kinetic_energy": "B 72%, O 28%", "motion": "stretches B–O antisymmetrically"}, {"frequency_cm-1": 995, "symmetry": "Au (∥ b)", "relative_intensity": 17, "raman_active": false, "kinetic_energy": "O 57%, P 39%", "motion": "stretches P–O antisymmetrically"}, {"frequency_cm-1": 1010, "symmetry": "Bg", "relative_intensity": null, "raman_active": true, "kinetic_energy": "O 53%, P 40%", "motion": "stretches P–O antisymmetrically"}, {"frequency_cm-1": 1012, "symmetry": "Au (∥ b)", "relative_intensity": 2, "raman_active": false, "kinetic_energy": "O 54%, P 35%", "motion": "stretches P–O"}, {"frequency_cm-1": 1014, "symmetry": "Bu (⊥ b)", "relative_intensity": 100, "raman_active": false, "kinetic_energy": "O 58%, P 36%", "motion": "stretches P–O antisymmetrically"}, {"frequency_cm-1": 1017, "symmetry": "Ag", "relative_intensity": null, "raman_active": true, "kinetic_energy": "O 57%, P 37%", "motion": "stretches P–O antisymmetrically"}, {"frequency_cm-1": 1025, "symmetry": "Bg", "relative_intensity": null, "raman_active": true, "kinetic_energy": "O 63%, P 34%", "motion": "stretches P–O"}, {"frequency_cm-1": 1032, "symmetry": "Au (∥ b)", "relative_intensity": 89, "raman_active": false, "kinetic_energy": "O 78%, P 16%", "motion": "stretches P–O"}, {"frequency_cm-1": 1038, "symmetry": "Bu (⊥ b)", "relative_intensity": 0, "raman_active": false, "kinetic_energy": "O 53%, B 33%", "motion": "stretches P–O"}, {"frequency_cm-1": 1044, "symmetry": "Ag", "relative_intensity": null, "raman_active": true, "kinetic_energy": "O 64%, B 23%", "motion": "stretches P–O"}, {"frequency_cm-1": 1059, "symmetry": "Bg", "relative_intensity": null, "raman_active": true, "kinetic_energy": "O 65%, P 22%", "motion": "stretches P–O antisymmetrically"}, {"frequency_cm-1": 1074, "symmetry": "Au (∥ b)", "relative_intensity": 25, "raman_active": false, "kinetic_energy": "O 62%, P 30%", "motion": "stretches P–O antisymmetrically"}, {"frequency_cm-1": 1085, "symmetry": "Ag", "relative_intensity": null, "raman_active": true, "kinetic_energy": "O 58%, P 38%", "motion": "stretches P–O antisymmetrically"}, {"frequency_cm-1": 1087, "symmetry": "Bg", "relative_intensity": null, "raman_active": true, "kinetic_energy": "O 66%, P 22%", "motion": "stretches P–O antisymmetrically"}, {"frequency_cm-1": 1108, "symmetry": "Bu (⊥ b)", "relative_intensity": 54, "raman_active": false, "kinetic_energy": "O 75%, P 25%", "motion": "stretches P–O antisymmetrically"}, {"frequency_cm-1": 1131, "symmetry": "Ag", "relative_intensity": null, "raman_active": true, "kinetic_energy": "O 77%, P 23%"}, {"frequency_cm-1": 1176, "symmetry": "Bu (⊥ b)", "relative_intensity": 4, "raman_active": false, "kinetic_energy": "O 64%, P 35%", "motion": "stretches P–O antisymmetrically"}]}, "structure": {"cell": {"a": 5.052, "b": 11.262, "c": 6.335, "beta": 107.1}, "sites": [["Bi", "2e", 0.2489, 0.25, 0.0566], ["Ni", "4f", 0.1509, 0.6058, 0.6648], ["B", "2e", 0.4377, 0.25, 0.512], ["P", "4f", 0.2937, 0.5645, 0.2144], ["O", "2e", 0.1513, 0.25, 0.3639], ["O", "2e", 0.6258, 0.25, 0.3743], ["O", "4f", 0.0833, 0.5492, 0.3451], ["O", "4f", 0.1463, 0.6253, 0.9922], ["O", "4f", 0.4303, 0.0518, 0.1815], ["O", "4f", 0.4658, 0.1446, 0.6542]], "relaxed_in": "r²SCAN+U (U = 2.4 eV on Ni)", "starting_structure": "a measured one from the Crystallography Open Database"}, "ground_state": {"method": "r²SCAN+U", "program": "dft", "energy_above_hull_meV_per_atom": 0, "magnetic_order": "antiferromagnetic"}, "notes_on_the_results": {"notes": ["The field's k-mesh was a little too coarse. So HSE06's response is corrected by half of the change that PBEsol+U shows from that mesh to a converged one, since HSE06's electronic permittivity changed by about that share in our tests. Uncorrected, the mean electronic permittivity is 3.43. In our tests HSE06's electronic permittivity was 5% below the measured one in MnO, and 7 to 25% below PBEsol+U's in four oxides.", "The second strongest line, at 1032 cm⁻¹, is 89% as strong as the strongest, so a small error could make them change places.", "The Born charges, as means over directions and each element's atoms, are 4.18 for Bi, 2.27 for Ni, 2.63 for B, 3.91 for P and −1.92 for O. A line's dipole needn't follow from the mean Born charges, since their principal values run from 3.26 to 4.76 for Bi, from 1.90 to 3.32 for B and from −3.27 to −1.07 for O."]}, "run_times": {"this_property": ["r²SCAN+U finite-difference Γ-point phonons with their ground state (32 atoms, 24 k-points, spin-polarised): 70 min on 16 vCPUs (AMD EPYC).", "r²SCAN+U single point with Berry-phase polarisation, 53 runs (32 atoms, 40 k-points, spin-polarised): 1.9 to 2.9 min each on 16 vCPUs (AMD EPYC), summing to 2.0 h.", "HSE06 single point (32 atoms, 8 k-points, spin-polarised): 60 s on 16 vCPUs (AMD EPYC).", "HSE06 DFPT permittivity and Born charges with their ground state (32 atoms, 8 k-points, spin-polarised): 48 min on 16 vCPUs (AMD EPYC).", "PBEsol+U single point (32 atoms, 24 k-points, spin-polarised): 46 s on 4 vCPUs (AMD EPYC).", "PBEsol+U single point (32 atoms, 126 k-points, spin-polarised): 44 s on 16 vCPUs (AMD EPYC).", "PBEsol+U single point with band energies, 3 runs (32 atoms, 126 k-points, spin-polarised): from 54 s (bands at 20 k-points) to 2.1 min (bands at 96 k-points) on 16 vCPUs (AMD EPYC), summing to 4.1 min.", "PBEsol+U DFPT permittivity and Born charges with their ground state, 2 runs (32 atoms, spin-polarised): 2.7 min (8 k-points) and 7.1 min (24 k-points, 192-point k-mesh for the field's response in a reduced basis) on 16 vCPUs (AMD EPYC).", "Together these used 67 vCPU-hours."]}}